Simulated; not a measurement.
{"formula": "BaGeO3", "space_group": "C2/c", "property": "point defect", "of": {"defect": "As on Ge's site", "site": ["Ge", "8f", 0.1243, 0.4577, 0.2468]}, "method": {"name": "HSE06 supercell at one k-point, with the atoms held where r²SCAN left them after a search in PBEsol, and corrected for its size", "program": "VASP 6.6.1, with our DFT code for the band gap and the permittivities, and pydefect 0.10.1 for the correction"}, "notes": ["Only the nearest neighbours are listed, so longer bonds may be left out.", "The remaining notes are on the crystal's structure and ground state.", "The gap in r²SCAN is typically 20 to 30% too narrow, by our tests."], "caution": "Some of these results are doubtful; see the notes after them.", "values": {"host_band_gap_eV": 5.42, "stable_charges": [1, -1], "transition_levels": [{"charges": "+1/-1", "above_valence_band_eV": 3.79, "below_conduction_band_eV": 1.63}]}, "structure": {"cell": {"a": 13.221, "b": 7.651, "c": 11.681, "beta": 111.69}, "sites": [["Ba", "4c", 0.25, 0.25, 0], ["Ba", "8f", 0.0869, 0.2404, 0.4993], ["Ge", "4e", 0, 0.8319, 0.25], ["Ge", "8f", 0.1243, 0.4577, 0.2468], ["O", "4e", 0, 0.3635, 0.25], ["O", "8f", 0.0479, 0.069, 0.8919], ["O", "8f", 0.1093, 0.3078, 0.7484], ["O", "8f", 0.1253, 0.409, 0.1037], ["O", "8f", 0.2212, 0.4085, 0.3885]], "relaxed_in": "r²SCAN", "starting_structure": "a calculated one from the Alexandria database"}, "ground_state": {"method": "r²SCAN", "program": "our DFT code", "energy_above_hull_meV_per_atom": 0, "magnetic_order": "none"}, "notes_on_the_results": {"notes": ["Charges from +1 to −1 were calculated, in a supercell of 90 atoms whose images lie 11.7 Å apart. There, at one mean-value k-point, away from Γ, VASP relaxed 13 defect structures with PBEsol, and then, with r²SCAN, the best at each charge that the defect held. A relaxation stops, often at its first step in the second functional, once it is predicted to gain under 4 meV more in the first or 8 meV in the second, and that gain is counted. One that runs out of steps may have up to 50 meV left. The size correction (after Kumagai and Oba) uses a static permittivity of 7.2 to 8.8 by axis. Of two sites it is on the one that is lowest at a charge of +1, by 0.01 eV in PBEsol. Its other charges were started only there, and on another site its levels may differ.", "VASP then ran HSE06 on three of the defect's structures and on the perfect cell, with the atoms held. Those are the states that were stable in r²SCAN or might become so, and the hybrid hasn't tested any other charge. The valence-band top is the perfect cell's highest level, moved by r²SCAN's step from its k-point to the true top, and the gap of 5.4 eV is HSE06's by our DFT code.", "As the Fermi level rises through the gap, the defect's charge goes from +1 to −1. (+1/−1) lies 3.79 eV above the valence-band top and 1.63 eV below the conduction-band bottom. It takes more than one electron at once (negative U), and there the charge 0 lies 0.63 eV higher.", "Counting from the valence-band top, the study from r²SCAN's energies, in the same gap, has (+1/−1) at 3.66 eV.", "At a charge of +1, it has 4 O at 1.67 to 1.74 Å, where Ge had 4 O at 1.72 to 1.81 Å. At a charge of −1, it has 3 O at 1.74 to 1.91 Å, where Ge had 4 O at 1.72 to 1.81 Å (of which 1 O is now 3.50 Å away), and lies 1.3 Å off the site.", "At a charge of +1 at least one starting structure didn't settle, or rearranged the whole cell, and is left out.", "HSE06 often makes so wide a gap too narrow, by a few tenths of an eV or, in the widest, by over 2 eV, so levels may lie further from one edge or both than is given, and one just inside the true gap may be missed."], "on_the_method": {"known_error": "Twenty donors' levels were 0.13 eV from measured ones on average, but the eight deeper than 0.1 eV were 0.3 off and the worst 1.2."}}, "run_times": {"this_property": ["Our DFT code, r²SCAN single point (30 atoms, 18 k-points): 13 s on 4 vCPUs (AMD EPYC).", "Our DFT code, HSE06 single point with band energies (30 atoms, 15 k-points, bands at 1 k-point): 3.1 min on 16 vCPUs (AMD EPYC).", "Our DFT code, r²SCAN single point with band energies (30 atoms, 42 k-points, bands at 4 k-points): 9 s on 16 vCPUs (AMD EPYC).", "Our DFT code, r²SCAN DFPT Γ-point phonons, permittivity and Born charges with their ground state (30 atoms, 18 k-points, further k-points of its own for the field's response): 1.8 min on 16 vCPUs (AMD EPYC).", "pydefect, finite-size charge corrections, 13 runs: 2 to 3 s each on 4 vCPUs (AMD EPYC), summing to 30 s.", "Its runs, timed or not, include those on the perfect crystal, and the semilocal search for the defect's structures."]}}